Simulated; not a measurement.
{"formula": "PdSe2", "space_group": "Pbca", "property": "a calculation that gave no result", "of": {"calculation": "a search for hops corrected by DFT", "settings": {"ion": "Se", "by": "vacancy", "directions": 1}}, "method": {"name": "a search for hops corrected by DFT, for the crystal as relaxed in r²SCAN+rVV10", "program": "UPET 0.3.1, and the DFT code"}, "notes": ["The remaining notes are on the crystal's structure and ground state.", "A real form can lie above another if it is made at high pressure or temperature. DFT can also misrank two forms, as r²SCAN puts rutile above anatase, and hcp Co above bcc."], "caution": "The crystal's structure or ground state is in some doubt; see the notes after the results.", "structure": {"cell": {"a": 5.772, "b": 5.899, "c": 7.706}, "sites": [["Pd", "4a", 0, 0, 0], ["Se", "8c", 0.1116, 0.1186, 0.4063]], "relaxed_in": "r²SCAN+rVV10", "starting_structure": "a measured one from the Crystallography Open Database"}, "ground_state": {"method": "r²SCAN+rVV10", "program": "dft", "energy_above_hull_meV_per_atom": 9, "magnetic_order": "none"}, "notes_on_the_results": {"notes": ["No barrier is given for Se by vacancies, since one candidate hop's saddle wasn't reached or wasn't sought, and the learned potential's rough energy halfway along it leaves open that this hop gives a lower path. The search ran in the learned potential PET-OMat, in a supercell of 48 atoms that repeats every 11.3 Å, with the crystal's lattice held. The vacancy is neutral, since the crystal is a metal. Energies are counted from the vacancy's lowest form, and the potential's values, with the same correction for the cell's size, are in brackets. Those come from structures that the potential relaxed and DFT didn't. The hop calculated in r²SCAN+rVV10 is one of 3.35 Å along ⟨120⟩, with its saddle at 1.11 eV (0.84). The potential's own energies, on structures that it relaxed and DFT didn't, give 0.84 eV. Taken as they stand, DFT's give a path along b at 1.11 eV, which includes +0.01 eV for the cell's size, from structures that the potential relaxed and DFT didn't. That figure fails a check, so it may be far off, and doesn't count as a value. Within one search, any second potential only recalculates the energies, with no atom moved, and its figures aren't given here.", "The remaining notes are on the crystal's structure and ground state.", "The crystal lies 9 meV per atom above another structure of this formula, one built by analogy with a form of PtSe₂, in space group P-3m1.", "The ground state's bands, in r²SCAN+rVV10, touch or overlap only slightly, and that functional can close a real gap."]}, "run_times": {"this_calculation": ["The learned potential PET-MAD, relaxations and nudged elastic bands for a vacancy's hops (47 atoms, at least 6 paths, minima and saddles relaxed again with 287 atoms): 8.7 min on 16 vCPUs (Intel Xeon).", "The learned potential PET-OMat, relaxations and nudged elastic bands for a vacancy's hops (47 atoms, at least 7 paths, minima and saddles relaxed again with 287 atoms): 9.0 min on 16 vCPUs (Intel Xeon).", "The learned potential PET-OMat, finite-difference Hessian to precondition DFT's steps, 2 runs (47 atoms): 17 to 20 s each on 4 vCPUs (AMD EPYC).", "r²SCAN+rVV10 single point, 4 runs (47 atoms, 72 k-points): 2.3 to 3.2 min each on 16 vCPUs, summing to 12 min.", "Together these used 7.8 vCPU-hours."]}}